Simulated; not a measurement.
{"formula": "TlCdCl3", "space_group": "Pnma", "property": "band gap", "method": {"name": "HSE06, without phonons or spin–orbit coupling, but for the values that name the coupling", "program": "dft", "known_error": "In our tests on ten halides of Tl or Pb, HSE06 without spin–orbit coupling missed the measured gap by 0.3 eV on average, either way."}, "notes": ["HSE06's band edges were sought on its k-mesh, at points where the ground state's bands lie at or near their edges, and where its own levels pointed to a narrower gap. So a place that symmetry doesn't fix is usually taken from those bands, and is only rough.", "The change that spin–orbit coupling makes to the gap is from HSE06 made self-consistent with it.", "In our tests on five halides of Tl or Pb, HSE06's gap with the coupling was 0.4 to 1.0 eV narrower than the measured one.", "Coordinates of k are in the reciprocal axes of the conventional cell."], "values": {"band_gap_eV": 4.01, "gap_type": "indirect", "valence_top_at": "near k = (0.08, 0, 0)", "conduction_bottom_at": "near k = (0, 0.48, 0)", "least_direct_gap_eV": 4.29, "least_direct_gap_at": "zone-boundary point k = (0, 0, 0.5)", "band_gap_with_spin_orbit_eV": 3.75, "least_direct_gap_with_spin_orbit_eV": 4.14}, "structure": {"cell": {"a": 8.857, "b": 3.942, "c": 14.735}, "sites": [["Tl", "4c", 0.0702, 0.25, 0.176], ["Cd", "4c", 0.3323, 0.25, 0.9431], ["Cl", "4c", 0.2096, 0.25, 0.7876], ["Cl", "4c", 0.3341, 0.25, 0.5048], ["Cl", "4c", 0.4751, 0.25, 0.103]], "relaxed_in": "r²SCAN+rVV10", "starting_structure": "a calculated one from the Materials Project"}, "ground_state": {"method": "r²SCAN+rVV10", "program": "dft", "energy_above_hull_meV_per_atom": 0, "band_gap_eV": 3.49, "band_gap_with_spin_orbit_eV": 3.21, "magnetic_order": "none"}, "run_times": {"this_property": ["HSE06 single point with band energies, 2 runs (20 atoms): 40 s (10 k-points, bands at 4 k-points) and 72 s (18 k-points, bands at 7 k-points) on 16 vCPUs (AMD EPYC).", "HSE06+SOC single point with band energies (20 atoms, 10 k-points, bands at 4 k-points): 2.8 min on 32 vCPUs (AMD EPYC).", "Together these used 2.0 vCPU-hours."]}}